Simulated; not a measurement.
{"formula": "Mg11Pd4Pt9", "space_group": "Cmmm", "property": "electric field gradients and quadrupole couplings", "method": {"name": "r²SCAN", "program": "our DFT code", "known_error": "These runs use's own PAW data, which differ from the ground state's."}, "notes": ["The gradients are for atoms at rest. Vzz is the tensor's principal value of largest size. A coupling is the size of eQVzz/h, for the isotope's tabulated quadrupole moment Q (Stone, IAEA, INDC(NDS)-0833, 2021). A site's number counts its element's sites in the structure's order.", "Spin–orbit coupling is left out, which can move the gradients at and beside Pt. In our tests it moved some heavy elements' by next to nothing, and Bi's in Bi₂Se₃ by over half."], "caution": "Some of these results are doubtful; see the notes after them.", "structure": {"cell": {"a": 14.051, "b": 17.95, "c": 2.969}, "sites": [["Mg", "2a", 0, 0, 0], ["Mg", "4g", 0.2188, 0, 0], ["Mg", "4i", 0, 0.1853, 0], ["Mg", "4i", 0, 0.367, 0], ["Mg", "8p", 0.2329, 0.1719, 0], ["Pd", "8q", 0.161, 0.4212, 0.5], ["Pt", "2c", 0.5, 0, 0.5], ["Pt", "8q", 0.1098, 0.0921, 0.5], ["Pt", "8q", 0.1205, 0.2681, 0.5]], "relaxed_in": "r²SCAN", "starting_structure": "a calculated one from the Alexandria database"}, "values": {"sites": {"Mg1": {"Vzz_1e21_V_per_m2": 0.31, "asymmetry": 0.02, "isotope": "25Mg", "quadrupole_coupling_size_MHz": 1.49, "highest_NQR_line_MHz": 0.448}, "Mg2": {"Vzz_1e21_V_per_m2": -0.13, "asymmetry": 0.32, "isotope": "25Mg", "quadrupole_coupling_size_MHz": 0.62, "highest_NQR_line_MHz": 0.182}, "Mg3": {"Vzz_1e21_V_per_m2": -0.31, "asymmetry": 0.64, "isotope": "25Mg", "quadrupole_coupling_size_MHz": 1.51, "highest_NQR_line_MHz": 0.423}, "Mg4": {"Vzz_1e21_V_per_m2": 0.48, "asymmetry": 0.85, "isotope": "25Mg", "quadrupole_coupling_size_MHz": 2.31, "highest_NQR_line_MHz": 0.626}, "Mg5": {"Vzz_1e21_V_per_m2": -0.46, "asymmetry": 0.15, "isotope": "25Mg", "quadrupole_coupling_size_MHz": 2.23, "highest_NQR_line_MHz": 0.667}, "Pd": {"Vzz_1e21_V_per_m2": 4.23, "asymmetry": 0.95, "isotope": "105Pd", "quadrupole_coupling_size_MHz": 67.4, "highest_NQR_line_MHz": 18.0}, "Pt1": {"Vzz_1e21_V_per_m2": 8.86, "asymmetry": 0.73, "Vzz_axis": "along b"}, "Pt2": {"Vzz_1e21_V_per_m2": -12.0, "asymmetry": 0.57, "Vzz_axis": "along c (towards a neighbouring Pt)"}, "Pt3": {"Vzz_1e21_V_per_m2": 17.1, "asymmetry": 0.7, "Vzz_axis": "at 58° to its shortest bond (to Mg)"}}}, "ground_state": {"method": "r²SCAN", "program": "our DFT code", "energy_above_hull_meV_per_atom": 53, "magnetic_order": "none"}, "notes_on_the_results": {"notes": ["By Löwdin's projections in our DFT code, Pt1's d orbitals hold 9.27 electrons, and dxy + dx²−y² − (dxz + dyz)/2 − dz² is 0.00, with z along the axis of Vzz; Pt2's d orbitals hold 9.43 electrons, and dxy + dx²−y² − (dxz + dyz)/2 − dz² is +0.04, with z along the axis of Vzz; Pt3's d orbitals hold 9.42 electrons, and dxy + dx²−y² − (dxz + dyz)/2 − dz² is −0.06, with z along the axis of Vzz. These counts move charge from anions to cations, so they compare only between sites with like neighbours, and to about 0.03 electron. A positive imbalance makes Vzz more positive, but uneven p orbitals, which aren't counted, often outweigh it.", "The gradient at Pd, Pt1, Pt2 and Pt3 is what is left of large parts that cancel. In our repeats of gradients over 0.3 × 10²¹ V/m² that passed our other checks, our DFT code's and VASP's sizes differed by over a quarter at 3 of 36 sites of Pd.", "At Mg1, Mg2, Mg3, Mg4, Mg5 and Pd, a coarser mesh of k-points may change the gradient by up to a quarter, or by 0.04 × 10²¹ V/m² where it is small.", "We haven't compared a gradient at Pt1, Pt2 and Pt3 with measurement, so the known error doesn't cover it.", "Where the asymmetry is near 1, Vzz's sign and axis say little."]}, "run_times": {"this_property": ["Our DFT code, r²SCAN single point with electric field gradients (24 atoms, 528 k-points): 41 s on 16 vCPUs (Intel Xeon).", "Our DFT code, r²SCAN single point with electric field gradients on a coarser k-mesh as a check (24 atoms, 264 k-points): 97 s on 4 vCPUs (Intel Xeon).", "Our DFT code, r²SCAN single point (24 atoms, 264 k-points): 51 s on 16 vCPUs (Intel Xeon).", "Together these used 31 vCPU-minutes."]}}